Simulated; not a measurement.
{"formula": "LaCu2GaAl", "space_group": "I-4m2", "property": "electric field gradients and quadrupole couplings", "method": {"name": "r²SCAN", "program": "dft", "known_error": "In our tests on 74 crystals, 83 quadrupole couplings of various elements lay typically 10% from the measured ones, and within 25% four times in five, though small ones can be far off."}, "notes": ["The gradients are for atoms at rest. Vzz is the tensor's principal value of largest size. A coupling is the size of eQVzz/h, for the isotope's tabulated quadrupole moment Q (Stone, IAEA, INDC(NDS)-0833, 2021)."], "caution": "Some of these results are doubtful; see the notes after them.", "structure": {"cell": {"a": 4.136, "c": 10.777}, "sites": [["La", "2a", 0, 0, 0], ["Cu", "4e", 0, 0, 0.3822], ["Ga", "2c", 0, 0.5, 0.25], ["Al", "2d", 0, 0.5, 0.75]], "relaxed_in": "r²SCAN", "starting_structure": "a calculated one from the Alexandria database"}, "values": {"sites": {"La": {"Vzz_1e21_V_per_m2": 6.85, "asymmetry": 0.0, "isotope": "139La", "quadrupole_coupling_size_MHz": 34.1, "highest_NQR_line_MHz": 7.31}, "Cu": {"Vzz_1e21_V_per_m2": -1.19, "asymmetry": 0.8, "Vzz_axis": "along c (towards a neighbouring Cu)", "isotope": "63Cu", "quadrupole_coupling_size_MHz": 6.34, "highest_NQR_line_MHz": 3.49}, "Ga": {"Vzz_1e21_V_per_m2": -3.83, "asymmetry": 0.0, "isotope": "69Ga", "quadrupole_coupling_size_MHz": 15.8, "highest_NQR_line_MHz": 7.91}, "Al": {"Vzz_1e21_V_per_m2": -1.88, "asymmetry": 0.0, "isotope": "27Al", "quadrupole_coupling_size_MHz": 6.66, "highest_NQR_line_MHz": 2.0}}}, "ground_state": {"method": "r²SCAN", "program": "dft", "energy_above_hull_meV_per_atom": 64, "magnetic_order": "none"}, "notes_on_the_results": {"notes": ["By Löwdin's projections, Cu's d orbitals hold 9.69 electrons, and dxy + dx²−y² − (dxz + dyz)/2 − dz² is −0.03, with z along the axis of Vzz. These counts move charge from anions to cations, so they compare only between sites with like neighbours, and to about 0.03 electron. A positive imbalance makes Vzz more positive, but uneven p orbitals, which aren't counted, often outweigh it.", "At La, Ga and Al, a coarser mesh of k-points may change the gradient by up to a quarter, or by 0.04 × 10²¹ V/m² where it is small.", "Where the asymmetry is near 1, Vzz's sign and axis say little."]}, "run_times": {"this_property": ["r²SCAN single point with electric field gradients, 2 runs (5 atoms): 25 s (2,025 k-points) and 44 s (4,608 k-points) on 4 vCPUs (AMD EPYC).", "r²SCAN single point (5 atoms, 972 k-points): 20 s on 4 vCPUs (AMD EPYC).", "Together these used 5.9 vCPU-minutes."]}}